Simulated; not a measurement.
{"formula": "PtP2", "space_group": "Pa-3", "property": "shifts of the vibrations at Γ with pressure", "method": {"name": "harmonic modes at Γ, from force constants by perturbation theory in r²SCAN, in cells with 2% less and more volume, with the shape and atoms relaxed", "program": "The DFT code, with our own scripts for the modes and their slopes", "known_error": "In our tests on 14 insulators without moments, half of 62 measured slopes, all under 10 cm⁻¹ per GPa, were met within 0.4, and nine in ten within 1.1."}, "notes": ["A Grüneisen parameter is −d ln ν/d ln V, and a slope is that times the frequency over the bulk modulus, both at zero pressure and 0 K.", "In our tests, two codes' Grüneisen parameters differed by up to 0.15 for lines above 170 cm⁻¹, and mostly by up to 0.4 for those from 90 to 150, and none under 90 was compared. For a line near 90 cm⁻¹ that pressure softens fast, they were −5.9 and −4.4.", "Polar modes are taken at their transverse frequencies.", "The values leave out spin–orbit coupling.", "The remaining notes are on the crystal's structure and ground state.", "The gap in r²SCAN is typically 20 to 30% too narrow, by our tests."], "caution": "The crystal's structure or ground state is in some doubt; see the notes after the results.", "values": {"highest_mode_slope_cm-1_per_GPa": 3.2, "highest_mode_gruneisen_parameter": 1.2, "least_gruneisen_parameter_of_modes_from_50_cm-1": 0.76, "modes": [{"frequency_cm-1": 129, "symmetry": "Au", "allowed_in": "neither Raman nor infrared", "gruneisen_parameter": 1.2, "slope_cm-1_per_GPa": 0.8, "kinetic_energy_and_motion": "Pt 90%"}, {"frequency_cm-1": 136, "symmetry": "Tu", "allowed_in": "infrared", "gruneisen_parameter": 1.1, "slope_cm-1_per_GPa": 0.8, "kinetic_energy_and_motion": "Pt 91%"}, {"frequency_cm-1": 144, "symmetry": "Eu", "allowed_in": "neither Raman nor infrared", "gruneisen_parameter": 0.9, "slope_cm-1_per_GPa": 0.7, "kinetic_energy_and_motion": "Pt 92%"}, {"frequency_cm-1": 172, "symmetry": "Tu", "allowed_in": "infrared", "gruneisen_parameter": 1.67, "slope_cm-1_per_GPa": 1.5, "kinetic_energy_and_motion": "Pt 99%"}, {"frequency_cm-1": 281, "symmetry": "Au", "allowed_in": "neither Raman nor infrared", "gruneisen_parameter": 0.76, "slope_cm-1_per_GPa": 1.1, "kinetic_energy_and_motion": "P 90%"}, {"frequency_cm-1": 299, "symmetry": "Tu", "allowed_in": "infrared", "gruneisen_parameter": 0.77, "slope_cm-1_per_GPa": 1.2, "kinetic_energy_and_motion": "P 86%"}, {"frequency_cm-1": 353, "symmetry": "Tu", "allowed_in": "infrared", "gruneisen_parameter": 1.84, "slope_cm-1_per_GPa": 3.4, "kinetic_energy_and_motion": "P 83%, Pt 17%"}, {"frequency_cm-1": 354, "symmetry": "Eg", "allowed_in": "Raman", "gruneisen_parameter": 1.51, "slope_cm-1_per_GPa": 2.8, "kinetic_energy_and_motion": "P 100%"}, {"frequency_cm-1": 368, "symmetry": "Eu", "allowed_in": "neither Raman nor infrared", "gruneisen_parameter": 1.84, "slope_cm-1_per_GPa": 3.5, "kinetic_energy_and_motion": "P 92%"}, {"frequency_cm-1": 368, "symmetry": "Tg", "allowed_in": "Raman", "gruneisen_parameter": 1.48, "slope_cm-1_per_GPa": 2.9, "kinetic_energy_and_motion": "P 100%"}, {"frequency_cm-1": 383, "symmetry": "Tu", "allowed_in": "infrared", "gruneisen_parameter": 1.69, "slope_cm-1_per_GPa": 3.4, "kinetic_energy_and_motion": "P 97%"}, {"frequency_cm-1": 434, "symmetry": "Tg", "allowed_in": "Raman", "gruneisen_parameter": 1.36, "slope_cm-1_per_GPa": 3.1, "kinetic_energy_and_motion": "P 100%"}, {"frequency_cm-1": 481, "symmetry": "Ag", "allowed_in": "Raman", "gruneisen_parameter": 1.22, "slope_cm-1_per_GPa": 3.1, "kinetic_energy_and_motion": "P 100%; stretches P–P"}, {"frequency_cm-1": 507, "symmetry": "Tg", "allowed_in": "Raman", "gruneisen_parameter": 1.2, "slope_cm-1_per_GPa": 3.2, "kinetic_energy_and_motion": "P 100%; stretches P–P"}], "bulk_modulus_GPa": 192}, "structure": {"cell": {"a": 5.725}, "sites": [["Pt", "4a", 0, 0, 0], ["P", "8c", 0.39, 0.39, 0.39]], "relaxed_in": "r²SCAN", "starting_structure": "a measured one from the Crystallography Open Database"}, "ground_state": {"method": "r²SCAN", "program": "dft", "energy_above_hull_meV_per_atom": 0, "magnetic_order": "none"}, "notes_on_the_results": {"notes": ["A separate calculation of its harmonic spectrum, by frozen waves, found no imaginary mode at its own wavevectors.", "The remaining notes are on the crystal's structure and ground state.", "Learned potentials relaxed some other structures of this formula and put them higher, and DFT didn't calculate them, so one may still be lower."]}, "run_times": {"this_property": ["r²SCAN relaxation in a fixed cell, 3 runs (12 atoms, 250 k-points, 3 steps): 6 to 7 s each on 16 vCPUs (AMD EPYC), summing to 20 s.", "r²SCAN DFPT Γ-point phonons with their ground state, 3 runs (12 atoms, 5×5×5 k-mesh): 21 to 23 s each on 16 vCPUs (AMD EPYC), summing to 65 s.", "Together these used 23 vCPU-minutes."]}}